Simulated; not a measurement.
{"formula": "Nb4O5", "space_group": "P4_2/nmc", "property": "a calculation that gave no result", "of": {"calculation": "a core-hole calculation", "settings": {"element": "Nb", "functional": "hse06"}}, "method": {"name": "a core-hole calculation in HSE06, for the crystal as relaxed in r²SCAN", "program": "dft"}, "notes": ["The remaining notes are on the crystal's structure and ground state.", "r²SCAN can choose the wrong magnetic order, or give one to a crystal that really has none."], "caution": "The crystal's structure or ground state is in some doubt; see the notes after the results.", "structure": {"origin_choice": 2, "cell": {"a": 6.657, "c": 4.818}, "sites": [["Nb", "8g", 0.25, 0.046, 0.0456], ["O", "2a", 0.75, 0.25, 0.75], ["O", "8f", 0.5365, 0.4635, 0.25]], "relaxed_in": "r²SCAN", "starting_structure": "a measured one from the Crystallography Open Database"}, "ground_state": {"method": "r²SCAN", "program": "dft", "energy_above_hull_meV_per_atom": 14, "magnetic_order": "antiferromagnetic"}, "notes_on_the_results": {"notes": ["The supercell needed more memory than a run is given here.", "The remaining notes are on the crystal's structure and ground state.", "In r²SCAN, a gap as narrow as this crystal's is often half the real one, or less."]}, "run_times": {"this_calculation": ["HSE06 single point (36 atoms, 54 k-points, spin-polarised): 2.7 min on 16 vCPUs (AMD EPYC).", "PBEsol+U DFPT permittivity and Born charges with their ground state (36 atoms, 72 k-points, 360-point k-mesh for the field's response in a reduced basis, spin-polarised): 20 min on 32 vCPUs (AMD EPYC).", "pydefect, image-charge correction: 2 s on 4 vCPUs (Intel Xeon).", "HSE06 ΔSCF core-level binding energy from a ground state and a core-hole run, out of memory (72 atoms, 3×3×3 k-mesh, spin-polarised): 20 s on 32 vCPUs (AMD EPYC).", "Together these used 12 vCPU-hours."]}}